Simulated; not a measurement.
{"formula": "C8H6BrNO3", "space_group": "P-1", "property": "orbital make-up of the electronic states", "method": {"name": "r²SCAN+rVV10, with Löwdin's projections of the states", "program": "our DFT code", "known_error": "In our tests on 61 crystals, our DFT code and VASP agreed within 0.05 eV on a centre and 1 point on a share nine times in ten, but another choice of orbitals often changes a share by 10 to 60% of itself, and typically moves a centre by 0.1 eV, or by 0.3 for an early metal's d and 0.7 for a metal's p."}, "notes": ["Our DFT code projects the states on free atoms' orbitals, made orthogonal by Löwdin's method, and our own script averages over energy, so counts and shares are approximate.", "A shell's centre is the mean energy of the middle 80% of its filled states, over all its element's atoms, and its marks are the means around their 10% and 90% points. Its count includes its share of the bonds, so a formally empty shell has one too.", "What a shell has below the lowest energy that is counted, as in the 2s bands of N, O and F, is left out, so its count can be short.", "Energies are from the valence-band top, and states are counted down to −12 eV. A shell may have gaps between its marks, so its centre is a mean and needn't be a level. Weight in a distant band can pull a mark far out, and the centre too.", "The shares of the highest filled and the lowest empty state are means over any states that are degenerate with them. Those within 0.3 eV can differ, since a flatter band nearby can outweigh that state.", "The rest of the states lies in shells that aren't named, such as most elements' outer s, or in no orbital, as between the atoms.", "These states are calculated without spin–orbit coupling, which would split Br 4p.", "The remaining notes are on the crystal's structure and ground state.", "In a crystal of molecules, the gap in r²SCAN+rVV10 was typically 35 to 45% narrower than by G₀W₀ in our tests."], "values": {"filled_shells": {"C 2p": {"electrons_per_atom": 2.7, "centre_eV": -4.52, "lower_mark_eV": -9.0, "upper_mark_eV": -0.8}, "H 1s": {"electrons_per_atom": 0.7, "centre_eV": -5.38, "lower_mark_eV": -9.6, "upper_mark_eV": -2.7}, "O 2p": {"electrons_per_atom": 4.4, "centre_eV": -3.12, "lower_mark_eV": -7.7, "upper_mark_eV": -0.5}, "N 2p": {"electrons_per_atom": 1.9, "centre_eV": -7.53, "lower_mark_eV": -9.1, "upper_mark_eV": -6.1}, "Br 4p": {"electrons_per_atom": 5.0, "centre_eV": -1.11, "lower_mark_eV": -4.0, "upper_mark_eV": -0.1}}, "shares_within_0.3_eV_of_the_valence_band_top_percent": {"Br 4p": 43, "O 2p": 32, "C 2p": 20, "H 1s": 2, "the rest": 2}, "shares_within_0.3_eV_of_the_conduction_band_bottom_percent": {"O 2p": 41, "C 2p": 31, "N 2p": 25, "the rest": 3}, "shares_of_the_highest_filled_state_percent": {"Br 4p": 62, "C 2p": 26, "O 2p": 8, "H 1s": 2, "the rest": 1}, "shares_of_the_lowest_empty_state_percent": {"O 2p": 41, "C 2p": 30, "N 2p": 25, "the rest": 3}}, "structure": {"cell": {"a": 8.595, "b": 8.615, "c": 11.615, "alpha": 75.24, "beta": 75.81, "gamma": 80.53}, "sites": [["C", "2i", 0.0801, 0.1853, 0.4131], ["C", "2i", 0.108, 0.1488, 0.5305], ["C", "2i", 0.1619, 0.0743, 0.7792], ["C", "2i", 0.1712, 0.101, 0.3277], ["C", "2i", 0.1924, 0.5757, 0.0614], ["C", "2i", 0.2179, 0.5257, 0.9533], ["C", "2i", 0.2287, 0.0264, 0.5635], ["C", "2i", 0.2503, 0.5435, 0.2647], ["C", "2i", 0.2622, 0.9793, 0.6885], ["C", "2i", 0.2789, 0.4888, 0.1488], ["C", "2i", 0.2911, 0.981, 0.3619], ["C", "2i", 0.3215, 0.9416, 0.478], ["C", "2i", 0.3242, 0.3919, 0.9295], ["C", "2i", 0.3538, 0.454, 0.3548], ["C", "2i", 0.3888, 0.3554, 0.1252], ["C", "2i", 0.4099, 0.3068, 0.0168], ["H", "2i", 0.0134, 0.7206, 0.6124], ["H", "2i", 0.0338, 0.2161, 0.5952], ["H", "2i", 0.0344, 0.0571, 0.7969], ["H", "2i", 0.1083, 0.6801, 0.0774], ["H", "2i", 0.1502, 0.1283, 0.2362], ["H", "2i", 0.1735, 0.203, 0.7441], ["H", "2i", 0.3393, 0.3549, 0.8448], ["H", "2i", 0.3609, 0.3237, 0.3674], ["H", "2i", 0.4141, 0.8459, 0.5026], ["H", "2i", 0.4596, 0.2876, 0.1906], ["H", "2i", 0.4763, 0.4892, 0.3232], ["H", "2i", 0.493, 0.2023, 0.9998], ["O", "2i", 0.0332, 0.732, 0.8826], ["O", "2i", 0.1503, 0.6564, 0.2839], ["O", "2i", 0.155, 0.5705, 0.7648], ["O", "2i", 0.356, 0.9259, 0.1706], ["O", "2i", 0.3654, 0.8694, 0.7139], ["O", "2i", 0.4973, 0.7913, 0.302], ["N", "2i", 0.1293, 0.616, 0.8605], ["N", "2i", 0.3882, 0.8934, 0.2717], ["Br", "2i", 0.2267, 0.0114, 0.934], ["Br", "2i", 0.2723, 0.502, 0.514]], "relaxed_in": "r²SCAN+rVV10", "starting_structure": "a measured one from the Crystallography Open Database"}, "ground_state": {"method": "r²SCAN+rVV10", "program": "our DFT code", "energy_above_hull_meV_per_atom": 438, "magnetic_order": "none"}, "notes_on_the_results": {"notes": ["The remaining notes are on the crystal's structure and ground state.", "Its volume ends 5% smaller than in the measured structure from which it began. The calculation leaves out thermal and zero-point expansion."]}, "run_times": {"this_property": ["Our DFT code, r²SCAN+rVV10 single point with density of states (76 atoms, 3×3×3 k-mesh, 245-point k-mesh for the density of states): 2.2 min on 16 vCPUs (AMD EPYC)."]}}